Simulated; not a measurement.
{"formula": "Na2ThPa2Te6", "space_group": "C2/m", "property": "magnetic ground state among collinear orders", "method": {"name": "r²SCAN+rVV10", "program": "dft", "known_error": "On compounds of Ce, Yb and the actinides in our tests, it told rightly whether a magnet has a net moment or is an antiferromagnet in 29 of 41, and gave moments to 30 of 43 that have no magnetic order. Its competing phases and elements may have used any of our builds. Put on one zero, their energies agreed within 0.13 meV per atom in nine of ten, but about one magnetic run in fifty ended in another state."}, "notes": ["The moments are spins alone, and a site's is that within a sphere whose radius is about 0.4 of its atom's shortest bond.", "The values with spin–orbit coupling rest on a further run, with no atom moved and the spins started along c. All the others leave it out.", "Few compounds of Pa have been made, so a missing competing phase is likelier than usual.", "A partly filled 5f shell has several states in r²SCAN, and a calculation can end in one that is up to 0.1 eV per atom above the lowest, with another gap and another ranking of the magnetic orders. In our tests, r²SCAN's volumes for metals with moments on uranium, plutonium or americium ran from 6% too small to 15% too large.", "DFT can miss strong correlation in the 5f bands of protactinium, so the real states at the Fermi level may be quite different.", "r²SCAN+rVV10 can give a metal moments that are too large, or that the real one lacks, and can choose the wrong order."], "caution": "Some of these results are doubtful; see the notes after them.", "structure": {"cell": {"a": 7.674, "b": 13.046, "c": 7.929, "beta": 107.98}, "sites": [["Na", "4g", 0, 0.1658, 0], ["Th", "2c", 0, 0, 0.5], ["Pa", "4h", 0, 0.3345, 0.5], ["Te", "4i", 0.2558, 0, 0.2533], ["Te", "8j", 0.2511, 0.1665, 0.7452]], "relaxed_in": "r²SCAN+rVV10", "starting_structure": "a calculated one from the Alexandria database"}, "values": {"magnetic_order": "antiferromagnetic", "kind_of_order_is_decided_in_this_method": true, "net_moment_μB_per_formula_unit": 0.0, "site_moments_μB": {"Th": [0.18, -0.18], "Pa": [1.39, -1.39]}, "with_spin_orbit": {"sizes_of_spin_moments_μB": {"Th": 0.18, "Pa": 1.25}}, "without_it_on_the_same_k_points": {"sizes_of_spin_moments_μB": {"Th": 0.18, "Pa": 1.39}}, "list_of_orders": [{"order": "the ground state's order (spins opposed in none of the Pa–Pa pairs at 4.32 Å, none at 4.43 Å and all at 7.93 Å)", "energy_meV_per_magnetic_atom": -4.8}, {"order": "spins opposed in none of the Pa–Pa pairs at 4.32 Å, none at 4.43 Å and half at 7.93 Å", "energy_meV_per_magnetic_atom": -2.8}, {"order": "parallel spins", "energy_meV_per_magnetic_atom": 0}, {"order": "spins opposed in none of the Pa–Pa pairs at 4.32 Å, half at 4.43 Å and none at 7.93 Å", "energy_meV_per_magnetic_atom": 32}, {"order": "spins opposed in all of the Pa–Pa pairs at 4.32 Å, half at 4.43 Å and none at 7.93 Å", "energy_meV_per_magnetic_atom": 56}]}, "ground_state": {"method": "r²SCAN+rVV10", "program": "dft", "energy_above_hull_meV_per_atom": 62}, "notes_on_the_results": {"notes": ["By their coarse meshes of k-points, the list's energies can be several meV off.", "The moments on protactinium are the spins alone, without the orbital moment, which opposes the spin and is usually as large or larger. The real moments on protactinium, and their order, may be quite different, and in many such metals they vanish.", "Spins are parallel out to 7.67 Å, and opposed in all of the Pa–Pa pairs at 7.93 Å and in all at 7.98 Å. The spins form alternating (001) layers, 7.5 Å apart.", "This is the lowest state found from 14 collinear starts. The list's distances and energies, per Pa, are from rougher runs with fewer k-points, on the structure relaxed from parallel spins. With the full k-points, and relaxed only where that promised a gain, this state lies 5.3 meV per Pa below parallel spins. Relaxing this order promised next to no gain, so its structure is the one to which the parallel start relaxed. The list leaves out further states, from +35 up.", "Spin–orbit coupling takes the ground state's density of states at the Fermi level from 0.60 to 0.77 per eV per atom. So large a change may come from a sharp peak, and is then unreliable."]}}